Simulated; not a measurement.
{"formula": "Li2WSiN4", "space_group": "I-4", "property": "spin–orbit splittings at the band edges", "method": {"name": "r²SCAN with spin–orbit coupling", "program": "dft", "known_error": "In our tests on 11 semiconductors with no atom heavier than tellurium, r²SCAN's split-off energies were typically 5% under the measured ones (in Carrier and Wei, arXiv:cond-mat/0403409), while its gaps are usually too narrow, and its spin splittings have had only one test against measurement (Sakano et al., arXiv:1205.3005)."}, "notes": ["The bands, and so the gap, were made self-consistent with spin–orbit coupling, with no atom moved.", "Coordinates of k are in the reciprocal axes of the conventional cell.", "The remaining notes are on the crystal's structure and ground state.", "The gap in r²SCAN is typically 20 to 30% too narrow, by our tests."], "structure": {"cell": {"a": 4.662, "c": 8.383}, "sites": [["Li", "2a", 0, 0, 0], ["Li", "2c", 0, 0.5, 0.25], ["W", "2b", 0, 0, 0.5], ["Si", "2d", 0, 0.5, 0.75], ["N", "8g", 0.1887, 0.2638, 0.6286]], "relaxed_in": "r²SCAN", "starting_structure": "a calculated one from the Alexandria database"}, "values": {"r²SCAN_gap_without_the_coupling_eV": 2.96, "r²SCAN_gap_with_the_coupling_eV": 2.89, "valence_top_at": "near k = (0.02, 0.31, 1)", "conduction_bottom_at": "zone-boundary point k = (0, 0, 1)", "valence_spin_splitting_meV": 150, "conduction_spin_splitting_meV": 0, "conduction_spin_splitting_coefficient_α_eV_Å": 0.1}, "ground_state": {"method": "r²SCAN", "program": "dft", "energy_above_hull_meV_per_atom": 29, "magnetic_order": "none"}, "notes_on_the_results": {"notes": ["Without the coupling, neither edge is a threefold level that lies clear of the other bands, so no split-off energy is given.", "Spins at the valence edge: the band's two branches lie 149 meV apart. The edge is a valley away from the k-points at which time reversal makes them meet, so it has no linear coefficient. Of such points the band comes nearest to the edge at the zone-boundary point k = (0, 0, 1), 134 meV lower, near which its branches part by 2αk, with α of 0.49 eV Å across [0 0 1] and next to nothing along it.", "Spins at the conduction edge: the band's two branches lie within 1 meV of each other. Near the zone-boundary point k = (0, 0, 1) they part by 2αk, with a linear coefficient α of 0.10 eV Å across [0 0 1] and next to nothing along it. The spins turn the opposite way to k as k goes round the point, in Dresselhaus's pattern. Their component along any one axis makes up at most 50% of their squared length, with each direction of k weighted by its splitting squared. Rashba's pattern makes up 0% of the spins' squared length, with the same weights."]}, "run_times": {"this_property": ["r²SCAN+SOC single point with band energies (8 atoms, 5×5×5 k-mesh, with a search for the band edges over many further k-points): 11 s on 16 vCPUs (Intel Xeon)."]}}